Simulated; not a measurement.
{"formula": "Cu4MgGa2Al2O4(AsO4)4", "space_group": "P1", "property": "plasma frequency and Fermi velocity", "method": {"name": "r²SCAN+U (U = 3 eV on Cu)", "program": "The DFT code and BoltzTraP2 26.3.1", "known_error": "In our tests on 28 metals, its plasma frequencies missed the measured ones by 13% in the median and were mostly too high, most of all in the magnets Fe and FeSn, at 1.7 and 2.6 times the measured."}, "notes": ["BoltzTraP2 interpolated the bands from 651 irreducible k-points. The sums over the Fermi surface are at 300 K, without spin–orbit coupling. The plasma frequency is Drude's, unscreened. All electrons are taken to have one mean free path λ, which isn't calculated. Correlations that make electrons heavier are left out.", "These figures depend on the U, and this method can leave a real Mott insulator metallic.", "These are the figures of the magnetic order that is given, and can change much with that order.", "The remaining notes are on the crystal's structure and ground state.", "r²SCAN+U can choose the wrong magnetic order, or give one to a crystal that really has none."], "caution": "Some of these results are doubtful; see the notes after them.", "values": {"plasma_frequency_eV": 0.18, "rms_fermi_velocity_1e5_m_per_s": 0.2, "resistivity_times_mean_free_path_1e-16_ohm_m2": 348, "lowest_plasma_frequency_eV": 0.12, "highest_plasma_frequency_eV": 0.24, "resistivity_times_mean_free_path_along_best_axis_1e-16_ohm_m2": 209, "resistivity_times_mean_free_path_along_worst_axis_1e-16_ohm_m2": 659, "spin_polarisation_of_current_percent": -100}, "structure": {"cell": {"a": 5.666, "b": 7.515, "c": 10.657, "alpha": 91.34, "beta": 89.06, "gamma": 79.97}, "sites": [["Cu", "1a", 0, 0, 0], ["Cu", "1a", 0.2906, -0.0777, 0.5156], ["Cu", "1a", 0.4855, -0.1067, 0.786], ["Cu", "1a", 0.8131, -0.0832, 0.3158], ["Mg", "1a", 0.8185, 0.7, 0.0719], ["Ga", "1a", 0.4156, 0.5303, 0.9834], ["Ga", "1a", 0.839, 0.2564, 0.4707], ["Al", "1a", 0.3482, 0.2357, 0.3341], ["Al", "1a", 0.9261, 0.5206, 0.8345], ["As", "1a", 0.313, 0.6605, 0.2726], ["As", "1a", 0.4667, 0.1075, 0.0524], ["As", "1a", 0.8174, 0.6693, 0.5587], ["As", "1a", 0.9317, 0.1166, 0.7429], ["O", "1a", 0.1498, 0.1559, 0.4356], ["O", "1a", 0.1022, 0.5925, 0.9548], ["O", "1a", 0.2027, 0.0155, 0.6848], ["O", "1a", 0.3038, 0.4727, 0.3514], ["O", "1a", 0.2838, 0.1803, 0.176], ["O", "1a", 0.3319, -0.0225, 0.9553], ["O", "1a", 0.4234, 0.8201, 0.3528], ["O", "1a", 0.5065, 0.612, 0.1436], ["O", "1a", 0.5383, 0.2857, 0.9782], ["O", "1a", 0.5438, 0.7691, 0.6175], ["O", "1a", 0.6473, 0.1569, 0.3644], ["O", "1a", 0.6512, 0.6254, 0.9051], ["O", "1a", 0.7197, -0.0274, 0.1018], ["O", "1a", 0.7829, 0.5032, 0.4548], ["O", "1a", 0.7445, 0.2091, 0.6315], ["O", "1a", 0.8062, -0.031, 0.8259], ["O", "1a", 0.9541, 0.8191, 0.4853], ["O", "1a", 0.9808, 0.5809, 0.6811], ["O", "1a", 0.9857, 0.2842, 0.8416], ["O", "1a", 1.0359, 0.7293, 0.2153]], "relaxed_in": "r²SCAN+U (U = 3 eV on Cu)", "starting_structure": "a calculated one from the Materials Project"}, "ground_state": {"method": "r²SCAN+U", "program": "dft", "energy_above_hull_meV_per_atom": 73, "magnetic_order": "ferromagnetic", "kind_of_order_is_decided_in_this_method": false}, "notes_on_the_results": {"notes": ["The plasma frequency is 0.24 eV at 18° from [101], 0.16 at 19° from [10−1] and 0.12 at 8° from b, with a root mean square of 0.18.", "The resistivity times λ is 209 × 10⁻¹⁶ Ω m² at 20° from [101], 429 at 18° from [10−1] and 659 at 7° from b, with a harmonic mean of 348.", "The mean plasma frequency is 0.00 eV for the majority spin and 0.18 eV for the minority spin, which add in squares. In these sums the two spins have 0.00 and 0.41 states per eV and atom. With one relaxation time, the current's spin polarisation is 100%, in favour of the minority spin.", "A plasma frequency under 0.2 eV may be mostly the k-mesh's noise.", "The remaining notes are on the crystal's structure and ground state.", "The crystal's relaxation moved far from the starting structure.", "The magnetic order is undecided, since the lowest states are too close to rank with confidence.", "The ground state's Fermi level lies less than 0.1 eV above a gap of about 0.8 eV, with 1 electron between them for every 33 atoms, and less than 0.1 eV below a gap of about 0.4 eV, with 1 hole between them for every 33 atoms.", "The crystal comes out as a metal with its U, which suits insulators: a U favours moments, and an order of charges or orbitals that would open a gap can be missed."]}, "run_times": {"this_property": ["r²SCAN+U single point with band energies, 6 runs (33 atoms, 240 k-points, spin-polarised): from 3.4 min (bands at 91 k-points) to 9.2 min (bands at 320 k-points) on 16 vCPUs (AMD EPYC), summing to 45 min.", "BoltzTraP2, band interpolation and Boltzmann transport, 3 runs (33 atoms, 3 bands): from 2 s (91 irreducible k-points) to 3 s (651 irreducible k-points) on 4 vCPUs, summing to 7 s.", "Together these used 12 vCPU-hours."]}}